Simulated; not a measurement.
{"formula": "La5CS4", "space_group": "I4/m", "property": "optical response and colour of a metal", "method": {"name": "r²SCAN", "program": "dft", "known_error": "In our tests on 21 metals, its reflectance near 633 nm missed the measured one by 4 percentage points in the median, but by 19 to 28 in copper, TiN and AuAl₂, and in an earlier test by 38 in VN."}, "notes": ["The spectrum is that of independent particles, without local fields or spin–orbit coupling. The free electrons' damping isn't calculated, but taken as 0.1 eV. The transitions between bands are smeared by 0.1 eV, and their lifetimes, which would smooth peaks and dips, are left out.", "A reflectance is a flat surface's at normal incidence, and the colour is that of its mirror reflection in daylight. They and ε are means over polarisations. The film is free-standing and has that mean ε, and the sunlight is AM1.5G. The sphere is far smaller than the wavelength, and a value for a range is a mean over photon energy. The dip is the lowest clear local minimum from 390 to 750 nm, and its place is only rough.", "r²SCAN misplaces the f levels of La, so the transitions from or to them are unreliable.", "The lowest plasmon is taken as the first energy at which ε₁ rises through zero with an ε₂ under 2, or under 5 if that zero is sharp. The strongest peak of energy loss can lie far higher. Over 8 eV ε₁ often grazes zero, so the plasmon can be many eV wide, and another zero could have counted. Its energy hasn't been tested against measurement."], "structure": {"cell": {"a": 9.216, "c": 5.847}, "sites": [["La", "2a", 0, 0, 0], ["La", "8h", 0.2231, 0.4076, 0], ["C", "2b", 0, 0, 0.5], ["S", "8h", 0.0951, 0.6985, 0]], "relaxed_in": "r²SCAN", "starting_structure": "a calculated one from the Alexandria database"}, "values": {"unscreened_plasma_energy_of_free_electrons_eV": 4.45, "least_unscreened_plasma_energy_over_polarisations_eV": 4.29, "polarisation_of_plasmon_and_onset": "none, as they are those of the mean ε", "lowest_plasmon_eV": 11.81, "interband_onset_eV": null, "reflectance_percent": {"450 nm": 18, "550 nm": 15, "633 nm": 19, "650 nm": 20}, "permittivity_at_633_nm": {"ε1": 1.3, "ε2": 3.4}, "dip_in_reflectance": {"wavelength_nm": 540, "reflectance_percent": 15}, "interband_ε2": {"0.5 eV": 12, "0.75 eV": 3.7, "1 eV": 1.5, "1.25 eV": 0.91, "1.5 eV": 1.7, "2 eV": 3.1, "3 eV": 2.8, "5 eV": 4.6}, "colour_CIELAB": {"L*": 48, "a*": 5, "b*": -2, "C*": 6}, "sunlight_absorbed_by_an_opaque_piece_percent": 56, "daylight_through_a_10_nm_film_percent": 72, "width_of_hyperbolic_range_eV": 0.0, "absorption_of_a_small_sphere_in_water_um2_per_um3": {"400 to 700 nm": 17, "700 to 1350 nm": 26}, "mean_interband_ε2_from_800_to_2500_nm": 3.1}, "ground_state": {"method": "r²SCAN", "program": "dft", "energy_above_hull_meV_per_atom": 15, "magnetic_order": "none"}, "notes_on_the_results": {"notes": ["The free electrons' plasma energy is 4.45 eV (4.3 across c and 4.8 along c). The mean ε₁ first rises through zero at 1.66 eV, but with an ε₂ of 3.1 that is too damped to count as a plasmon. With such a loss a zero counts only if its width is under a fifth of its energy, and this one's width is 1.08 eV. The lowest zero that is sharp, or has little loss, is the plasmon at 11.81 eV.", "Up to 8 eV, the mean ε₂ of the transitions between bands has a local peak of 9.3 at 6.4 eV. It is already over 1 at 0.3 eV, the lowest energy that is looked at, so no onset is given. A clear window, in which it stays under 1 just above the plasmon, is looked for only where the plasmon lies under 5 eV.", "Between 0.5 and 5 eV, a small sphere of it in water absorbs with its most prominent peak at 1.39 eV, where its cross-section for each volume is 79 μm² per μm³ and ε is −3.7 + 1.7i. The sphere's plasmon needs ε₁ near −3.5 and a small ε₂.", "From 7.64 eV to 7.93 eV, ε₁ is negative for one polarisation and positive for another, and that is the widest of several such stretches. But to count as hyperbolic it has to be larger in size than ε₂ in both, and no such range is 0.05 eV wide. Within that stretch it comes nearest at 7.76 eV, where ε is −0.80 + 6.7i across c and 0.30 + 6.2i along c."]}, "run_times": {"this_property": ["r²SCAN single point with independent-particle optics (10 atoms, 256 k-points, 129 empty bands): 50 min on 4 vCPUs (AMD EPYC)."]}}